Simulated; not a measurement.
{"formula": "Ba3Ga2SnSi", "space_group": "Imm2", "property": "optical response and colour of a metal", "method": {"name": "r²SCAN", "program": "dft", "known_error": "In our tests on 21 metals, its reflectance near 633 nm missed the measured one by 4 percentage points in the median, but by 19 to 28 in copper, TiN and AuAl₂, and in an earlier test by 38 in VN."}, "notes": ["The spectrum is that of independent particles, without local fields or spin–orbit coupling. The free electrons' damping isn't calculated, but taken as 0.1 eV. The transitions between bands are smeared by 0.1 eV, and their lifetimes, which would smooth peaks and dips, are left out.", "A reflectance is a flat surface's at normal incidence, and the colour is that of its mirror reflection in daylight. They and ε are means over polarisations. The film is free-standing and has that mean ε, and the sunlight is AM1.5G. The sphere is far smaller than the wavelength, and a value for a range is a mean over photon energy.", "The lowest plasmon is taken as the first energy at which ε₁ rises through zero with an ε₂ under 2, or under 5 if that zero is sharp. The strongest peak of energy loss can lie far higher. Over 8 eV ε₁ often grazes zero, so the plasmon can be many eV wide, and another zero could have counted. Its energy hasn't been tested against measurement."], "values": {"unscreened_plasma_energy_of_free_electrons_eV": 2.1, "least_unscreened_plasma_energy_over_polarisations_eV": 0.72, "polarisation_of_plasmon_and_onset": "along a", "lowest_plasmon_eV": 10.42, "interband_onset_eV": 0.35, "reflectance_percent": {"450 nm": 44, "550 nm": 44, "633 nm": 42, "650 nm": 42}, "permittivity_at_633_nm": {"ε1": 8.6, "ε2": 14}, "interband_ε2": {"0.5 eV": 5.3, "0.75 eV": 8.9, "1 eV": 13, "1.25 eV": 12, "1.5 eV": 12, "2 eV": 14, "3 eV": 13, "5 eV": 6.2}, "colour_CIELAB": {"L*": 72, "a*": -1, "b*": -2, "C*": 2}, "sunlight_absorbed_by_an_opaque_piece_percent": 58, "daylight_through_a_10_nm_film_percent": 29, "width_of_hyperbolic_range_eV": 0.21, "absorption_of_a_small_sphere_in_water_um2_per_um3": {"400 to 700 nm": 13, "700 to 1350 nm": 4.7}, "mean_interband_ε2_from_800_to_2500_nm": 11}, "structure": {"cell": {"a": 4.429, "b": 5.159, "c": 20.131}, "sites": [["Ba", "2a", 0, 0, 0], ["Ba", "2a", 0, 0, 0.3642], ["Ba", "2b", 0, 0.5, 0.6756], ["Ga", "2b", 0, 0.5, 0.1134], ["Ga", "2b", 0, 0.5, 0.2354], ["Sn", "2a", 0, 0, 0.8126], ["Si", "2a", 0, 0, 0.5467]], "relaxed_in": "r²SCAN", "starting_structure": "a calculated one from the Open Quantum Materials Database"}, "ground_state": {"method": "r²SCAN", "program": "dft", "energy_above_hull_meV_per_atom": 23, "magnetic_order": "none"}, "notes_on_the_results": {"notes": ["The free electrons' plasma energy is 2.10 eV (2.9 along a, 2.1 along b and 0.7 along c). The plasmon is given for light polarised along a, where the crystal conducts best. That polarisation's ε₁ first rises through zero at 0.61 eV, but with an ε₂ of 7.1 that is too damped to count as a plasmon. The lowest zero that is sharp, or has little loss, is the plasmon at 10.42 eV.", "Up to 8 eV, the mean ε₂ of the transitions between bands has local peaks of 14 at 1.1 eV and 16 at 2.3 eV. For light polarised along a, the ε₂ of the transitions between bands first reaches 1 at 0.35 eV. A clear window, in which it stays under 1 just above the plasmon, is looked for only where the plasmon lies under 5 eV.", "At 633 nm, by axis, ε is 9.4 + 21i along a, 7.4 + 8.0i along b and 9.1 + 14i along c. Depending on the polarisation, it reflects 49% along a, 33% along b and 43% along c, a contrast of 17 points by the unrounded values.", "The absorption of a small sphere of it in water has no strong, clear peak between 0.5 and 5 eV, but rises to 92 μm² per μm³ by 5 eV. The sphere's plasmon needs ε₁ near −3.5 and a small ε₂.", "From 0.3 eV, the lowest energy that is looked at, to 0.51 eV the crystal is hyperbolic: ε₁ is negative for one polarisation and positive for another, and in both larger in size than ε₂. The loss matters least at 0.34 eV, where ε is −47 + 21i along a, −20 + 15i along b and 25 + 6.2i along c. Its upper end is set by the negative ε₁, and just beyond it ε is −8.1 + 8.3i along a."]}, "run_times": {"this_property": ["r²SCAN single point with independent-particle optics (7 atoms, 320 k-points, 160-point k-mesh for the optics, 115 bands, k·p interpolation between the k-points): 2.1 min on 4 vCPUs (AMD EPYC)."]}}